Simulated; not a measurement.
{"formula": "Pd6AuSn", "space_group": "P4/mmm", "property": "plasma frequency and Fermi velocity", "method": {"name": "r²SCAN", "program": "The DFT code and BoltzTraP2 26.3.1", "known_error": "In our tests on 28 metals, its plasma frequencies missed the measured ones by 13% in the median and were mostly too high, most of all in the magnets Fe and FeSn, at 1.7 and 2.6 times the measured."}, "notes": ["BoltzTraP2 interpolated the bands from 400 irreducible k-points. The sums over the Fermi surface are at 300 K, without spin–orbit coupling. The plasma frequency is Drude's, unscreened. All electrons are taken to have one mean free path λ, which isn't calculated. Correlations that make electrons heavier are left out."], "caution": "The crystal's structure or ground state is in some doubt; see the notes after the results.", "values": {"plasma_frequency_eV": 4.71, "rms_fermi_velocity_1e5_m_per_s": 4.49, "resistivity_times_mean_free_path_1e-16_ohm_m2": 11.1, "lowest_plasma_frequency_eV": 4.65, "highest_plasma_frequency_eV": 4.74, "resistivity_times_mean_free_path_along_best_axis_1e-16_ohm_m2": 10.5, "resistivity_times_mean_free_path_along_worst_axis_1e-16_ohm_m2": 11.4}, "structure": {"cell": {"a": 4.046, "c": 7.705}, "sites": [["Pd", "1a", 0, 0, 0], ["Pd", "1b", 0, 0, 0.5], ["Pd", "4i", 0, 0.5, 0.2526], ["Au", "1c", 0.5, 0.5, 0], ["Sn", "1d", 0.5, 0.5, 0.5]], "relaxed_in": "r²SCAN", "starting_structure": "a calculated one from the Alexandria database"}, "ground_state": {"method": "r²SCAN", "program": "dft", "energy_above_hull_meV_per_atom": 18, "magnetic_order": "none"}, "notes_on_the_results": {"notes": ["The plasma frequency is 4.74 eV in the ab plane and 4.65 along c, with a root mean square of 4.71. On their own k-mesh, these sums have 0.66 states per eV and atom at the Fermi level.", "The resistivity times λ is 11.4 × 10⁻¹⁶ Ω m² in the ab plane and 10.5 along c, with a harmonic mean of 11.1.", "The remaining notes are on the crystal's structure and ground state.", "Another structure of this formula, one built by analogy with a form of Pd₆AuCd, in space group C2/m, lies 18 meV per atom below the crystal."]}, "run_times": {"this_property": ["r²SCAN single point with band energies, 2 runs (8 atoms, 384 k-points): 14 s (bands at 72 k-points) and 21 s (bands at 160 k-points) on 4 vCPUs (AMD EPYC).", "r²SCAN single point with band energies, 3 runs (8 atoms, 384 k-points): from 9 s to 12 s (both of those: bands at 320 k-points) on 16 vCPUs (AMD EPYC), summing to 30 s.", "BoltzTraP2, band interpolation and Boltzmann transport, 3 runs (8 atoms, 8 bands): from 7 s (72 irreducible k-points) to 10 s (160 irreducible k-points) on 4 vCPUs, summing to 26 s.", "Together these used 12 vCPU-minutes."]}}